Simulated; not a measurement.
{"formula": "RbNa2AlH6", "space_group": "R3", "property": "refractive index and optical absorption", "method": {"name": "r²SCAN by independent particles, moved to HSE06's gap, without excitons, local fields, phonons or spin–orbit coupling", "program": "dft", "known_error": "In our tests on 54 crystals with direct gaps over 1.2 eV, it missed the refractive index measured below the gap by 3% on average, while Abbe numbers were about a quarter too high, and absorption near the edge was often only half the measured."}, "notes": ["The onsets share the error of HSE06's gap. In our tests on 150 semiconductors to which it gave 1 to 4 eV, HSE06 missed the measured gap by 0.3 eV on average, and was up to about 1 eV too narrow in ionic ones.", "Coordinates of k are in the reciprocal axes of the conventional cell.", "The remaining notes are on the crystal's structure and ground state.", "The gap in r²SCAN is typically 20 to 30% too narrow, by our tests."], "structure": {"cell": {"a": 5.625, "c": 15.446}, "sites": [["Rb", "3a", 0, 0, 0], ["Na", "3a", 0, 0, 0.2323], ["Na", "3a", 0, 0, 0.7572], ["Al", "3a", 0, 0, 0.5625], ["H", "9b", 0.0532, 0.2899, 0.5012], ["H", "9b", 0.1467, 0.7575, 0.3004]], "relaxed_in": "r²SCAN", "starting_structure": "a calculated one from the Alexandria database"}, "values": {"refractive_index_at_long_wavelengths": 1.69, "electronic_permittivity": 2.86, "refractive_index_at_589_nm": 1.73, "refractive_index_at_589_nm_by_polarisation": {"across c": 1.74, "along c": 1.72}, "birefringence_at_long_wavelengths": 0.019, "birefringence_at_589_nm": 0.02, "abbe_number": 23, "onset_of_direct_absorption_at_1_per_μm_eV": 4.54, "onset_above_band_gap_eV": 0.87, "onset_of_direct_absorption_at_10_per_μm_eV": 5.32, "direct_absorption_at_589_nm_per_μm": 0, "efficiency_of_an_ideal_solar_cell_0.5_μm_thick_by_direct_absorption_percent": 0.0}, "ground_state": {"method": "r²SCAN", "program": "dft", "energy_above_hull_meV_per_atom": 63, "magnetic_order": "none"}, "notes_on_the_results": {"notes": ["Every transition is moved up by 0.54 eV, which makes the least direct gap 4.18 eV, as in HSE06. The band gap in HSE06 is 3.67 eV, and without phonons nothing is absorbed between the two.", "The transition across r²SCAN's least direct gap, at a point near k = (0, 0, 0.21), is weak: its Kane energy 2|p|²/m is 0.10 eV, as a mean over polarisations (0.15 across c and 0.00 along c). The first transition at that point whose mean Kane energy is 1 eV or more lies 1.66 eV higher.", "Direct absorption that is under 1 per μm, but can still matter in a thick piece, begins at the least direct gap of 4.18 eV.", "The polarisations' onsets lie close together: their spread, from where one reaches 1 per μm to where all do, is 0.07 eV.", "Up to 11 eV, the mean ε₂, smoothed by 0.1 eV, has a peak of 5.8 at 7.6 eV."]}, "run_times": {"this_property": ["HSE06 single point with band energies (10 atoms, 50 k-points, bands at 4 k-points): 13 s on 16 vCPUs (Intel Xeon).", "r²SCAN single point with independent-particle optics (10 atoms, 5×5×5 k-mesh, 49 bands, k·p interpolation between the k-points): 34 s on 4 vCPUs (Intel Xeon).", "r²SCAN single point with independent-particle optics (10 atoms, 5×5×5 k-mesh, 1 k-point for the optics, 18 empty bands): 11 s on 4 vCPUs (Intel Xeon).", "Together these used 6.5 vCPU-minutes."]}}